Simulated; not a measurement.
{"formula": "Ca3Sn", "space_group": "P6_3/mmc", "property": "Mössbauer parameters", "of": {"nucleus": "119Sn"}, "method": {"name": "r²SCAN", "program": "dft", "known_error": "In our tests its isomer shifts missed 27 measured ones by 0.12 mm/s on average, and its splittings were typically a quarter off, and too large for tin(II)."}, "notes": ["The parameters are for atoms at rest. Velocities are for the γ ray of 23.87 keV. The splitting has the sign of eQVzz, for the excited level's tabulated quadrupole moment Q of −132 mb (Stone, IAEA, INDC(NDS)-0833, 2021).", "The isomer shift is against CaSnO₃ or SnO₂, from the density at the nucleus by a straight line that is fitted to the measured shifts of 27 sites. How well it ranks similar crystals hasn't been tested.", "Spin–orbit coupling is left out, which can move the gradients at and beside Sn. In our tests it moved some heavy elements' by next to nothing, and Bi's in Bi₂Se₃ by over half."], "values": {"sites": {"Sn": {"isomer_shift_mm_per_s": 1.73, "quadrupole_splitting_mm_per_s": 0.16, "Vzz_1e21_V_per_m2": -1.92, "asymmetry": 0, "Vzz_axis": "along c"}}}, "structure": {"cell": {"a": 7.169, "c": 5.601}, "sites": [["Ca", "6h", 0.8275, 0.655, 0.25], ["Sn", "2c", "1/3", "2/3", 0.25]], "relaxed_in": "r²SCAN", "starting_structure": "a calculated one from the Alexandria database"}, "ground_state": {"method": "r²SCAN", "program": "dft", "energy_above_hull_meV_per_atom": 50, "magnetic_order": "none"}, "notes_on_the_results": {"notes": ["By Löwdin's projections, Sn's valence shell holds 1.45 s and 3.63 p electrons, of which the p orbital along the axis of Vzz holds 1.22 electrons, and the two across it 1.20 each on average. These counts move charge from anions to cations, so they compare only between sites with like neighbours, and to about 0.03 electron. In our tests an imbalance of under 0.2 electron followed the gradient poorly. In a few test crystals an s electron was worth about +3.6 mm/s of shift, and a p electron −0.4."]}, "run_times": {"this_property": ["r²SCAN single point with electric field gradients (8 atoms, 2,160 k-points): 15 s on 16 vCPUs (Intel Xeon).", "r²SCAN single point with electric field gradients (8 atoms, 972 k-points): 38 s on 4 vCPUs (Intel Xeon).", "r²SCAN single point (8 atoms, 441 k-points): 20 s on 4 vCPUs (Intel Xeon).", "Together these used 7.9 vCPU-minutes."]}}